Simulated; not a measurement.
{"formula": "NaH2AsO4·H2O", "space_group": "P2_1/m", "property": "one free layer's structure and bands, and the energy to peel it off the crystal", "method": {"name": "r²SCAN+rVV10, with HSE06 for the gap that is marked so", "program": "dft", "known_error": "In our tests its exfoliation energies lay within the wide scatter of measurements for three crystals and 35% under the one measurement for a fourth, the gaps of 11 monolayers were on average a fifth narrower than tunnelling spectra give on a substrate (which itself narrows them), and the ionisation energies of three dichalcogenides were within 0.15 eV of the usual values on a substrate, so that with the narrow gaps their affinities came out 0.4 to 0.6 eV too large, while wide-gap BN's ionisation energy was 1.5 eV too small. Those tests were all without HSE06."}, "notes": ["Energies are for each Å² that the layer has in the crystal.", "The layers touch through hydrogen atoms and may be held by hydrogen bonds, which hold none of the crystals in our tests.", "The layer's values leave out spin–orbit coupling.", "The shortest contact between the crystal's layers is H–O.", "The layer was relaxed with about 14 Å of vacuum between its images, keeping its symmetry, and wasn't tested for distortions or unstable vibrations. Its cell is converged to about 0.3% by its stress, with any steps made between relaxations in fixed cells.", "The space group and the ground state are the bulk crystal's, as are the sizes of the errors in the later notes, though their warnings about the method hold for the layer too.", "The remaining notes are on the crystal's structure and ground state.", "The gap in r²SCAN+rVV10 is typically 20 to 30% too narrow, by our tests."], "caution": "Some of these results are doubtful; see the notes after them.", "structure": {"free_layer": {"layer_group_in_its_standard_setting": "p2_1/m11", "cell": {"a": 5.971, "b": 7.176, "gamma": 90.0}, "columns": ["element", "x", "y", "height_Å"], "atoms": [["Na", 0.0, 0.0, 0.0], ["Na", 0.0, 0.5, 0.0], ["H", 0.994, 0.25, -2.402], ["H", 0.212, 0.25, -1.513], ["H", 0.5798, 0.0535, -1.321], ["H", 0.5798, 0.4465, -1.321], ["H", 0.4202, 0.5535, 1.321], ["H", 0.4202, 0.9465, 1.321], ["H", 0.788, 0.75, 1.513], ["H", 0.006, 0.75, 2.402], ["As", 0.4956, 0.75, -0.751], ["As", 0.5044, 0.25, 0.751], ["O", 0.0461, 0.25, -1.494], ["O", 0.6608, 0.5701, -1.351], ["O", 0.6608, 0.9299, -1.351], ["O", 0.2307, 0.75, -1.175], ["O", 0.4718, 0.25, -0.942], ["O", 0.5282, 0.75, 0.942], ["O", 0.7693, 0.25, 1.175], ["O", 0.3392, 0.0701, 1.351], ["O", 0.3392, 0.4299, 1.351], ["O", 0.9539, 0.75, 1.494]], "relaxed_in": "r²SCAN+rVV10"}, "bulk_crystal": {"cell": {"a": 5.353, "b": 7.06, "c": 5.844, "beta": 92.54}, "sites": [["Na", "2a", 0, 0, 0], ["H", "2e", 0.3256, 0.25, 0.7946], ["H", "2e", 0.4542, 0.25, 0.0387], ["H", "4f", 0.2526, 0.059, 0.415], ["As", "2e", 0.6882, 0.25, 0.4775], ["O", "2e", 0.2905, 0.25, 0.9581], ["O", "2e", 0.3746, 0.25, 0.5013], ["O", "2e", 0.7728, 0.25, 0.2097], ["O", "4f", 0.1926, 0.5682, 0.3542]], "relaxed_in": "r²SCAN+rVV10", "starting_structure": "a measured one, of the deuterated compound, from the Crystallography Open Database"}}, "values": {"exfoliation_energy_meV_per_Å2": null, "exfoliation_energy_without_relaxing_the_layer_meV_per_Å2": 146.1, "layer_band_gap_eV": null, "layer_spacing_in_the_crystal_Å": 5.35, "shortest_contact_between_layers_Å": 1.57}, "ground_state": {"method": "r²SCAN+rVV10", "program": "dft", "energy_above_hull_meV_per_atom": 0, "magnetic_order": "none"}, "notes_on_the_results": {"notes": ["As the free layer relaxes it breaks or forms bonds (Na–O goes from 4.88 to 2.55 Å), so it's no longer the crystal's layer. So the relaxed layer's figures are unreliable, and none is given as a value. Its structure is given as its runs left it.", "The layer changes its shape when it's freed, with atoms moving by up to 2.8 Å.", "The crystal's layers may have a better stacking, from which peeling would take more, but the search for it didn't settle.", "The layer's gap comes out indirect, with its valence top at S and its conduction bottom at Γ, but by under 0.1 eV, too little for the method to settle.", "In HSE06, by the DFT code, at the same positions and without spin–orbit coupling, the layer's gap is 6.19 eV, direct or nearly so. The crystal's gap in HSE06 is 6.12 eV."]}, "run_times": {"this_property": ["r²SCAN+rVV10 single point, 10 runs (22 atoms, 80 k-points): 6 to 9 s each on 16 vCPUs (AMD EPYC), summing to 77 s.", "r²SCAN+rVV10 single point, 2 runs (22 atoms, 16 k-points, cell with vacuum): 16 to 27 s each on 4 vCPUs (AMD EPYC).", "r²SCAN+rVV10 relaxation in a fixed cell, 5 runs (22 atoms, 16 k-points, cell with vacuum): from 11 s (5 steps) to 22 s (21 steps) on 16 vCPUs (AMD EPYC), summing to 76 s.", "r²SCAN+rVV10 single point with band energies, 2 runs (22 atoms, 16 k-points, cell with vacuum): 17 s (bands at 32 k-points) and 24 s (bands at 51 k-points) on 16 vCPUs (AMD EPYC).", "HSE06 single point with band energies (22 atoms, 8 k-points, bands at 1 k-point, cell with vacuum): 32 s on 32 vCPUs (AMD EPYC).", "HSE06 single point with band energies (22 atoms, 36 k-points, bands at 1 k-point): 18 s on 16 vCPUs (AMD EPYC).", "Together these used 76 vCPU-minutes."]}}